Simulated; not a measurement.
{"material": "amorphous Nb₆₇Ti₂₀Pb₁₃ oxide", "nominal_atomic_percent": {"Nb": 20.9, "O": 68.8, "Pb": 4.06, "Ti": 6.24}, "how_its_cells_were_made": "The learned potential PET-MAD-S 1.6 cooled 6 melts of about 99 atoms (starting temperature 3300 to 3900 K) at 72 to 87 K/ps, with its pressure corrected to DFT's, to 45% of their starting temperature, and then to 300 K in a few ps. VASP, in r²SCAN+rVV10 without spin, then relaxed each glass's atoms and volume at 0 K. Springs kept the hot anions from pairing. So fast a quench leaves more disorder than a real glass has, and the composition may really crystallise or unmix.", "cell": "Number 1 of 6. One cell's values scatter about the glass's.", "atoms_in_the_cell": {"Nb": 20, "O": 66, "Pb": 4, "Ti": 6}, "structure": {"method": "A learned potential's quench, last relaxed in r²SCAN+rVV10 by our DFT code.", "cubic_cell_side_angstrom": 11.433, "positions_angstrom": {"Nb": [[1.57, 6.02, 9.48], [6.58, 10.21, 7.48], [9.13, 5.12, 8.06], [9.93, 4.02, 10.96], [6.87, 8.83, 1.64], [6.35, 7.11, 5.19], [9.08, 10.61, 3.5], [1.7, 8.74, 3.18], [6.63, 3.58, 5.17], [8.46, 10.13, 9.97], [5.04, 10.08, 4.13], [0.69, 10.08, 8.69], [0.93, 7.7, 6.15], [10.01, 1.18, 0.71], [0.14, 11.21, 5.27], [0.87, 4.22, 6.94], [0.63, 6.28, 1.42], [4.39, 6.94, 2.18], [2.54, 4.95, 4.3], [1.18, 0.66, 2.23]], "O": [[0.32, 0.32, 9.34], [0.84, 3.73, 5.07], [2.32, 8.74, 7.15], [0.91, 11.16, 6.96], [9.21, 0.37, 10.54], [10.61, 7.38, 5.49], [1.08, 9.4, 4.88], [7.91, 0.2, 4.52], [1.82, 6.95, 4.69], [3.37, 3.33, 3.79], [1.77, 5.84, 11.34], [1.22, 5.1, 2.83], [5.09, 8.36, 1.07], [4.91, 9.55, 8.1], [6.23, 2.81, 3.6], [0.97, 6.23, 7.35], [10.33, 1.27, 5.15], [2.4, 9.94, 9.5], [3.62, 8.89, 3.74], [5.94, 7.78, 3.38], [10.42, 9.57, 9.66], [2.71, 4.69, 6.18], [10.78, 4.88, 0.98], [9.55, 3.38, 8.99], [8.9, 2.94, 0.61], [3.28, 6.9, 9.06], [11.03, 2.47, 10.71], [8.37, 9.0, 2.94], [4.37, 0.23, 4.62], [4.09, 5.96, 3.9], [0.4, 2.53, 7.65], [8.53, 8.1, 10.17], [8.3, 9.49, 7.84], [5.21, 3.25, 6.23], [9.78, 10.12, 5.47], [1.95, 4.38, 8.69], [6.84, 0.44, 6.82], [6.03, 6.72, 9.71], [9.51, 7.01, 8.06], [7.97, 7.66, 5.81], [2.51, 7.31, 1.92], [6.03, 10.4, 2.62], [7.65, 9.85, 0.28], [8.23, 2.74, 5.8], [9.49, 0.84, 7.73], [0.09, 0.1, 0.68], [10.41, 4.65, 6.74], [1.91, 10.23, 2.16], [2.57, 1.57, 1.66], [5.2, 6.84, 6.55], [8.51, 5.28, 10.19], [10.82, 7.32, 0.21], [11.18, 8.95, 7.3], [1.43, 0.74, 4.24], [6.87, 5.39, 4.63], [10.96, 10.72, 3.3], [11.02, 5.58, 9.65], [0.8, 7.89, 9.42], [7.39, 7.09, 1.06], [7.5, 4.94, 7.35], [6.86, 10.81, 9.34], [11.13, 2.0, 2.25], [6.04, 9.4, 5.63], [0.18, 7.75, 2.59], [8.89, 0.31, 1.93], [4.73, 5.43, 1.32]], "Pb": [[10.38, 3.39, 3.9], [4.63, 2.95, 1.92], [5.01, 5.3, 8.2], [3.3, 1.91, 5.69]], "Ti": [[7.43, 6.7, 10.69], [3.39, 8.71, 8.57], [10.65, 1.74, 8.8], [9.52, 8.39, 6.56], [8.62, 1.01, 6.09], [10.45, 7.56, 9.93]]}}, "density": {"method": "The volume that VASP's r²SCAN+rVV10 gave after the learned potential's quench.", "known_error": "It was 4% from the measured density (root mean square) in 45 oxide glasses and dense films.", "g_per_cm3": 4.48}, "thermal_conductivity": {"method": "Calculated by the harmonic theory of Allen and Feldman, in r²SCAN+rVV10 without spin, by our plane-wave PAW DFT code. That relaxed the cell's atoms again at its volume, to 0.003 eV/Å, and found its force constants by perturbation theory, at 500 eV and Γ. They were interpolated to 4×4×4 wavevectors, with the long-ranged forces of the Born charges. A mode's diffusivity sums its couplings to the others by the heat flux, and we gave that sum's delta function a Gaussian's standard deviation of 1.1 meV, which is four spacings of the lower half of the modes. The modes have Bose–Einstein statistics, and the structure is frozen at every temperature. Anharmonicity, the long free paths of sound waves, any electrons' heat and a film's interfaces are left out.", "known_error": "It usually reads low, and it failed its check on films. For about 55 bulk oxide glasses at room temperature, it gave a median 0.8 of the measured value, and 0.65 to 1.1 for eight in ten. About a quarter of those were measured as diffusivities, which we multiplied by our own heat capacities. For 19 oxide and nitride films the median was 0.8 too, but that range was 0.5 to 1.6, and it predicted the changes between one laboratory's films no better than assuming none. In–Zn and In–Ga–Zn oxides read 0.45 to 0.75, and no oxide of Hf or Zr could be checked. Other temperatures are nearly unchecked, and the cold values can be much lower still, as Si₃N₄'s was at 100 K.", "at_300_k_w_per_m_k": 0.618, "along_x_y_and_z_at_300_k_w_per_m_k": [0.59, 0.617, 0.646], "by_temperature_w_per_m_k": {"100 K": 0.312, "150 K": 0.426, "200 K": 0.51, "250 K": 0.572, "300 K": 0.618, "400 K": 0.679, "500 K": 0.714, "600 K": 0.736}}, "dielectric_response": {"method": "Perturbation theory in r²SCAN+rVV10 by our DFT code, on a shifted 2×2×2 mesh, with the ions' part from the harmonic modes at Γ. One soft mode can dominate that part in a cell.", "known_error": "These weren't themselves checked against measurements. In 356 oxide cells both constants were a median 2% above those of a method in VASP, whose static constant erred by about 25% against measured oxides. That one was 1.6 to 1.8 times too high for five of nine films with much La or Zr, and only 0.4 to 0.6 of the four highest measured constants, those of Nb₂O₅, SrTa₂O₆, LaLuO₃ and a bismuth borate.", "electronic_dielectric_constant": 4.27, "static_dielectric_constant": 25.5, "mean_born_charges_e": {"Nb": 5.93, "O": -2.45, "Pb": 3.2, "Ti": 5.04}}, "run_times": ["r²SCAN+rVV10 relaxation, perturbation theory with a field and Allen–Feldman sums in our DFT code (96 atoms): 731 s on 16 vCPUs (AMD EPYC)."]}